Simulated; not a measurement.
{"formula": "EuPdSn", "space_group": "Pnma", "property": "orbital make-up of the electronic states", "method": {"name": "r²SCAN, with Löwdin's projections of the states", "program": "our DFT code", "known_error": "In our tests on 61 crystals, our DFT code and VASP agreed within 0.05 eV on a centre and 1 point on a share nine times in ten, but another choice of orbitals often changes a share by 10 to 60% of itself, and typically moves a centre by 0.1 eV, or by 0.3 for an early metal's d and 0.7 for a metal's p."}, "notes": ["Our DFT code projects the states on free atoms' orbitals, made orthogonal by Löwdin's method, and our own script averages over energy, so counts and shares are approximate.", "A shell's centre is the mean energy of the middle 80% of its filled states, over all its element's atoms, and its marks are the means around their 10% and 90% points. Its count includes its share of the bonds, so a formally empty shell has one too.", "Energies are from the Fermi level, and states are counted down to −12 eV, or −17 for Eu 5d, Sn 5s and Sn 5p. A shell may have gaps between its marks, so its centre is a mean and needn't be a level. Weight in a distant band can pull a mark far out, and the centre too.", "Densities of states are of both spins, and are converged to about 5%, except beside narrow peaks and in dips. Those at the Fermi level are averaged over about 0.1 eV, so beside a steep edge they take in its tail.", "The rest of the states lies in shells that aren't named, such as most elements' outer s, or in no orbital, as between the atoms. Most metals' empty p shells aren't projected on, so their neighbours' counts and shares take in part of that weight.", "The d shell of Eu is wide enough to take in part of the neighbours' states, so its weight in the filled states and at the Fermi level can be too high.", "These states are calculated without spin–orbit coupling, which would split Eu 4f and Sn 5p.", "The remaining notes are on the crystal's structure and ground state.", "r²SCAN puts Eu's filled 4f levels too high, which narrows the gap of a compound of divalent Eu or closes it, and its volume can be 5% too small.", "r²SCAN can choose the wrong magnetic order in a metal."], "caution": "The crystal's structure or ground state is in some doubt; see the notes after the results.", "values": {"filled_shells": {"Eu 5d": {"electrons_per_atom": 1.7, "centre_eV": -2.74, "lower_mark_eV": -7.5, "upper_mark_eV": -0.4}, "Eu 4f": {"electrons_per_atom": 6.8, "centre_eV": -0.37, "lower_mark_eV": -0.5, "upper_mark_eV": -0.3}, "Pd 4d": {"electrons_per_atom": 9.3, "centre_eV": -3.19, "lower_mark_eV": -4.1, "upper_mark_eV": -2.1}, "Sn 5s": {"electrons_per_atom": 1.3, "centre_eV": -7.61, "lower_mark_eV": -8.7, "upper_mark_eV": -3.5}, "Sn 5p": {"electrons_per_atom": 2.7, "centre_eV": -2.49, "lower_mark_eV": -4.4, "upper_mark_eV": -0.5}}, "states_at_the_fermi_level_per_eV_per_atom": 0.66, "mean_states_per_eV_per_atom_in_ranges_from_the_fermi_level": {"−1.5 to 0 eV": 2.03, "−0.3 to 0 eV": 1.98, "0 to 0.3 eV": 0.68, "0 to 1.5 eV": 0.44}, "shares_at_the_fermi_level_percent": {"Eu 4f": 33, "Sn 5p": 29, "Eu 5d": 20, "Pd 4d": 9, "Sn 5s": 2, "the rest": 6}, "states_at_the_fermi_level_per_eV_per_atom_of_its_element": {"Eu 5d": 0.4, "Eu 4f": 0.66, "Pd 4d": 0.18, "Sn 5s": 0.033, "Sn 5p": 0.58}}, "structure": {"cell": {"a": 7.544, "b": 4.735, "c": 7.957}, "sites": [["Eu", "4c", 0.0214, 0.25, 0.188], ["Pd", "4c", 0.2976, 0.25, 0.9017], ["Sn", "4c", 0.17, 0.25, 0.5787]], "relaxed_in": "r²SCAN", "starting_structure": "a calculated one from the Materials Project"}, "ground_state": {"method": "r²SCAN", "program": "our DFT code", "energy_above_hull_meV_per_atom": 0, "magnetic_order": "antiferromagnetic"}, "notes_on_the_results": {"notes": ["Within 1.5 eV of the Fermi level the density of states, per eV and atom and averaged over about 0.1 eV, is highest (8.69) at −0.35 eV. It stays above half of that from −0.47 to −0.23 eV. Within 1.5 eV of the Fermi level it is lowest (0.26) at +1.20 eV.", "The remaining notes are on the crystal's structure and ground state.", "Learned potentials relaxed some other structures of this formula and put them higher, and DFT didn't calculate them, so one may still be lower.", "Spin–orbit coupling takes the ground state's density of states at the Fermi level from 0.66 to 1.00 per eV per atom. So large a change may come from a sharp peak, and is then unreliable."]}, "run_times": {"this_property": ["Our DFT code, r²SCAN single point with density of states (24 atoms, 100 k-points, 567-point k-mesh for the density of states, spin-polarised): 4.1 min on 16 vCPUs (AMD EPYC)."]}}